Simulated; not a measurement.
{"formula": "TeO2", "space_group": "P2_12_12_1", "property": "point defect", "of": {"defect": "Cl on O's site", "site": ["O", "4a", 0.1712, 0.2464, 0.2246]}, "method": {"name": "HSE06 supercell at one k-point, with the atoms held where r²SCAN left them after a search in PBEsol, and corrected for its size", "program": "VASP 6.6.1, with our DFT code for the band gap and the permittivities, and pydefect 0.10.1 for the correction", "known_error": "Twenty donors' levels were 0.13 eV from measured ones on average, but the eight deeper than 0.1 eV were 0.3 off and the worst 1.2."}, "notes": ["Charges from +1 to −1 were calculated, in a supercell of 48 atoms whose images lie 9.8 Å apart. There, at one mean-value k-point, away from Γ, VASP relaxed eleven defect structures with PBEsol, and then, with r²SCAN, the best at each charge that the defect held. A relaxation stops, often at its first step in the second functional, once it is predicted to gain under 4 meV more in the first or 8 meV in the second, and that gain is counted. One that runs out of steps may have up to 50 meV left. The size correction (after Kumagai and Oba) uses a static permittivity of 11 to 22 by axis. Of two sites it is on the one that is lowest at a charge of +1, by 0.51 eV in PBEsol. Its other charges were started only there, and on another site its levels may differ.", "Only the nearest neighbours are listed, so longer bonds may be left out.", "The remaining notes are on the crystal's structure and ground state.", "The gap in r²SCAN is typically 20 to 30% too narrow, by our tests.", "With spin–orbit coupling a gap in r²SCAN is usually too narrow, so it needn't be nearer the real one than the gap without."], "caution": "Some of these results are doubtful; see the notes after them.", "values": {"host_band_gap_eV": 4.25, "stable_charges": [1, 0, -1], "transition_levels": [{"charges": "+1/0", "above_valence_band_eV": 2.98, "below_conduction_band_eV": 1.27}, {"charges": "0/-1", "above_valence_band_eV": 3.11, "below_conduction_band_eV": 1.14}]}, "structure": {"cell": {"a": 4.433, "b": 4.882, "c": 8.785}, "sites": [["Te", "4a", 0.1184, 0.0321, 0.3975], ["O", "4a", 0.1712, 0.2464, 0.2246], ["O", "4a", 0.2252, 0.3572, 0.5397]], "relaxed_in": "r²SCAN", "starting_structure": "a measured one from the Crystallography Open Database"}, "ground_state": {"method": "r²SCAN", "program": "our DFT code", "energy_above_hull_meV_per_atom": 0, "magnetic_order": "none"}, "notes_on_the_results": {"notes": ["VASP then ran HSE06 on three of the defect's structures and on the perfect cell, with the atoms held. Those are the states that were stable in r²SCAN or might become so, and the hybrid hasn't tested any other charge. The valence-band top is the perfect cell's highest level, moved by r²SCAN's step from its k-point to the true top, and the gap of 4.2 eV is HSE06's by our DFT code. These values leave out spin–orbit coupling, which narrows the ground state's gap by 0.13 eV.", "As the Fermi level rises through the gap, the defect's charge goes from +1 to 0, then −1. (+1/0) lies 2.98 eV above the valence-band top and 1.27 eV below the conduction-band bottom. (0/−1) lies 3.11 eV above the valence-band top and 1.14 eV below the conduction-band bottom.", "Counting from the valence-band top, the study from r²SCAN's energies, in the same gap, has (+1/0) at 2.86 eV; (0/−1) at 3.04 eV.", "At a charge of +1, it has 1 Te at 2.36 Å and 1 O at 2.74 Å, where O had 2 Te at 1.86 to 2.18 Å and 1 O at 2.57 Å, and lies 0.5 Å off the site. At a charge of 0, with one unpaired electron and 61% of the atoms' spin on one Te, it has 4 Te at 2.72 to 3.24 Å and 5 O at 2.72 to 3.30 Å, where O had 3 Te at 1.86 to 3.31 Å and 4 O at 2.57 to 2.91 Å, and lies 0.5 Å off the site, and one Te atom has moved 0.7 Å away from the defect's site. At a charge of −1, it has 3 Te at 2.62 to 3.17 Å and 3 O at 2.71 to 3.14 Å, where O had 2 Te at 1.86 to 2.18 Å and 2 O at 2.57 to 2.91 Å, and lies 0.5 Å off the site, and one Te atom has moved 1.1 Å away from the defect's site.", "The charge 0 is stable by only 0.06 eV, which is within this method's error, so it may not be stable at all. HSE06 often makes so wide a gap too narrow, by a few tenths of an eV or, in the widest, by over 2 eV, so levels may lie further from one edge or both than is given, and one just inside the true gap may be missed."]}, "run_times": {"this_property": ["Our DFT code, r²SCAN single point (12 atoms, 48 k-points): 8 s on 4 vCPUs (AMD EPYC).", "Our DFT code, HSE06 single point with band energies (12 atoms, 32 k-points, bands at 4 k-points): 43 s on 16 vCPUs (AMD EPYC).", "Our DFT code, r²SCAN single point with band energies (12 atoms, 108 k-points, bands at 4 k-points): 9 s on 4 vCPUs (AMD EPYC).", "Our DFT code, r²SCAN DFPT Γ-point phonons, permittivity and Born charges with their ground state (12 atoms, 48 k-points, further k-points of its own for the field's response): 21 s on 16 vCPUs (AMD EPYC).", "pydefect, finite-size charge corrections, 12 runs: 2 to 3 s each on 4 vCPUs, summing to 29 s.", "Its runs, timed or not, include those on the perfect crystal, and the semilocal search for the defect's structures."]}}